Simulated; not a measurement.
{"formula": "Os2Si3", "space_group": "Pbcn", "property": "point defect", "of": {"defect": "In on Si's site", "site": ["Si", "8d", 0.1324, 0.3965, 0.397]}, "method": {"name": "HSE06 supercell at one k-point, with the atoms held where r²SCAN left them after a search in PBEsol, and corrected for its size", "program": "VASP 6.6.1, with our DFT code for the band gap and the permittivities, and pydefect 0.10.1 for the correction"}, "notes": ["This method can miss carriers that trap themselves on low-spin Co in its oxides, so it may miss one on Os here, and a shallow level may in truth be deep.", "Only the nearest neighbours are listed, so longer bonds may be left out.", "A shallow level's depth isn't the hybrid's own, since the model takes its mass and permittivity from the study in r²SCAN.", "The remaining notes are on the crystal's structure and ground state.", "In an intermetallic compound, boride, carbide or silicide of a transition metal, the gap in r²SCAN can be too wide as well as too narrow."], "caution": "Some of these results are doubtful; see the notes after them.", "structure": {"cell": {"a": 11.188, "b": 8.963, "c": 5.591}, "sites": [["Os", "4c", 0, 0.0374, 0.25], ["Os", "4c", 0, 0.577, 0.25], ["Os", "8d", 0.2449, 0.1871, 0.2377], ["Si", "8d", 0.0742, 0.2048, 0.9427], ["Si", "8d", 0.1324, 0.3965, 0.397], ["Si", "8d", 0.1804, 0.0636, 0.5895]], "relaxed_in": "r²SCAN", "starting_structure": "a calculated one from the Materials Project"}, "values": {"host_band_gap_eV": 1.42, "stable_charges": [0, -1], "transition_levels": [{"charges": "0/-1", "above_valence_band_eV": 0.0, "below_conduction_band_eV": 1.42, "kind": "shallow acceptor"}]}, "ground_state": {"method": "r²SCAN", "program": "our DFT code", "energy_above_hull_meV_per_atom": 0, "magnetic_order": "none"}, "notes_on_the_results": {"notes": ["Charges from +1 to −1 were calculated, in a supercell of 80 atoms whose images lie 10.6 Å apart. There, at one mean-value k-point, away from Γ, VASP relaxed ten defect structures with PBEsol, and then, with r²SCAN, the best at each charge that the defect held. A relaxation stops, often at its first step in the second functional, once it is predicted to gain under 4 meV more in the first or 8 meV in the second, and that gain is counted. One that runs out of steps may have up to 50 meV left. The size correction (after Kumagai and Oba) uses a static permittivity of 43 to 65 by axis. Of three sites it is on the one that is lowest at a charge of −1, by 0.35 and 0.51 eV in PBEsol. Its other charges were started only there, and on another site its levels may differ.", "VASP then ran HSE06 on three of the defect's structures and on the perfect cell, with the atoms held. Those are the states that were stable in r²SCAN or might become so, and the hybrid hasn't tested any other charge. The valence-band top is the perfect cell's highest level, moved by r²SCAN's step from its k-point to the true top, and the gap of 1.4 eV is HSE06's by our DFT code. These values leave out spin–orbit coupling, which narrows the ground state's gap by 0.09 eV.", "As the Fermi level rises through the gap, the defect's charge goes from 0 to −1. (0/−1) is shallow: no deeper state of its hole was found, and a hydrogen-like model with a calculated band mass of 0.33 free-electron masses binds it by under 0.01 eV. No positive state was found to be stable in the gap (though the crossing (+1/−1) lies only 0.04 eV inside the valence band).", "Counting from the valence-band top, the study from r²SCAN's energies, in the same gap, has (0/−1) shallow, under 0.01 eV from the valence-band top by a hydrogen-like model.", "At a charge of −1, it has 4 Os at 2.50 to 2.68 Å and 4 Si at 2.81 to 3.00 Å, where Si had 4 Os at 2.34 to 2.48 Å and 4 Si at 2.73 to 3.13 Å.", "In HSE06 some of the charge is in a band at a charge of 0, so that state is left out.", "These further numbers aren't settled. A state at a charge of 0 isn't counted, since some of the charge is in a band. If it is counted, then by HSE06's own states, at +1, 0 and −1, (0/−1) lies 0.02 eV inside the valence band. The energy of so spread a hole depends on the cell. At its one k-point, the perfect crystal's highest filled level lies 0.22 eV below the valence-band top, and the hole gains up to 0.12 eV by exchange with itself.", "The remaining notes are on the crystal's structure and ground state.", "Learned potentials relaxed some other structures of this formula and put them higher, and DFT didn't calculate them, so one may still be lower."], "on_the_method": {"known_error": "Only two deep acceptors' levels were checked, which were 0.06 and 0.13 eV deeper than measured."}}, "run_times": {"this_property": ["Our DFT code, r²SCAN single point (40 atoms, 16 k-points): 29 s on 4 vCPUs (Intel Xeon).", "Our DFT code, HSE06 single point with band energies (40 atoms, 45 k-points, bands at 2 k-points): 3.7 min on 32 vCPUs (AMD EPYC).", "Our DFT code, r²SCAN single point with band energies (40 atoms, 32 k-points, bands at 4 k-points): 13 s on 16 vCPUs (Intel Xeon).", "Our DFT code, r²SCAN DFPT Γ-point phonons, permittivity and Born charges with their ground state (40 atoms, 54 k-points, 200-point k-mesh for the density and further k-points of its own for the field's response): 5.1 min on 16 vCPUs (AMD EPYC).", "pydefect, finite-size charge corrections, 12 runs: 2 to 3 s each on 4 vCPUs, summing to 26 s.", "Its runs, timed or not, include those on the perfect crystal, and the semilocal search for the defect's structures."]}}